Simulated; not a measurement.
{"formula": "C8H8Cl2CoN2S2", "space_group": "C2/c", "property": "band gap and magnetic moments under pressure", "method": {"name": "r²SCAN+rVV10, from cells of slightly less and more volume with the shape and atoms relaxed, at 0 K", "program": "dft", "known_error": "In our tests of r²SCAN on nine mostly stiff crystals without moments, the gap's dE/d ln V was on average 1.0 eV from the measured one and its dE/dP 7 meV per GPa, though a soft crystal's error per GPa can be many times that, and those tests say nothing of a magnet's slopes."}, "notes": ["Its molecules, chains or layers are only weakly bound to one another, so the modulus, and any slope per GPa, is rough.", "The remaining notes are on the crystal's structure and ground state.", "Without a U, the gap in r²SCAN+rVV10 of a compound with moments on an open d shell can be several times too narrow.", "r²SCAN+rVV10 can choose the wrong magnetic order, or give one to a crystal that really has none."], "caution": "Some of these results are doubtful; see the notes after them.", "structure": {"cell": {"a": 10.34, "b": 15.389, "c": 7.285, "beta": 102.85}, "sites": [["N", "8f", 0.2458, 0.1592, 0.1316], ["H", "4e", 0, 0.3266, 0.25], ["H", "4e", 0, 0.6482, 0.25], ["H", "8f", 0.1572, 0.1892, 0.0828], ["H", "8f", 0.2004, 0.4063, 0.41], ["H", "8f", 0.1906, 0.3122, 0.7577], ["Co", "4e", 0, 0.8744, 0.25], ["C", "4e", 0, 0.3969, 0.25], ["C", "4e", 0, 0.5778, 0.25], ["C", "8f", 0.1123, 0.4417, 0.3409], ["C", "8f", 0.1142, 0.4674, 0.838], ["C", "8f", 0.2369, 0.4206, 0.9246], ["S", "8f", 0.1487, 0.0284, 0.907], ["Cl", "8f", 0.0762, 0.2123, 0.5499]], "relaxed_in": "r²SCAN+rVV10", "starting_structure": "a measured one from the Crystallography Open Database"}, "values": {"gap_slope_with_pressure_meV_per_GPa": -73.3, "gap_slope_with_log_volume_eV": 0.89, "least_direct_gap_slope_with_log_volume_eV": 1.09, "log_moment_slope_with_log_volume": 0.0, "hydrostatic_bulk_modulus_GPa": 12.2}, "ground_state": {"method": "r²SCAN+rVV10", "program": "dft", "energy_above_hull_meV_per_atom": 228, "band_gap_eV": 1.48, "magnetic_order": "ferromagnetic", "kind_of_order_is_decided_in_this_method": false}, "notes_on_the_results": {"notes": ["With 2% less and more volume (steps of 0.02 in ln V), and the shape and atoms relaxed, in the same magnetic order, the pressure changes by +0.27 and −0.22 GPa, which is a bulk modulus of 12.2 GPa. Each 1% of volume changes a by 0.30%, b by 0.24% and c by 0.60%, and the angles too.", "The r²SCAN+rVV10 gap changes by −17 meV when squeezed and by +19 meV when stretched, so dE/d ln V is 0.89 eV and dE/dP is −73.3 meV per GPa.", "The least direct gap changes by −21 meV when squeezed and by +22 meV when stretched, so its dE/d ln V is 1.09 eV and its dE/dP is −89.0 meV per GPa.", "The integral of the spin density's size, which is 0.13 μB per atom, changes by −0.01% when squeezed and by +0.01% when stretched, so d ln m/d ln V is 0.00. The net moment doesn't change.", "A slope of under 1 eV in the volume is within the method's error, so even its sign is unsure.", "The remaining notes are on the crystal's structure and ground state.", "Its volume ends 5% smaller than in the measured structure from which it began. The calculation leaves out thermal and zero-point expansion.", "The magnetic order is undecided, since the lowest states are too close to rank with confidence.", "The gap depends on the order: in r²SCAN+rVV10 and on the same k-points, another state, with opposed spins and no net moment, has a gap that is 0.05 eV wider."]}, "run_times": {"this_property": ["r²SCAN+rVV10 relaxation in a fixed cell, 7 runs (46 atoms, 80 k-points, spin-polarised): from 32 s (1 step) to 1.8 min (7 steps) on 16 vCPUs (AMD EPYC), summing to 9.4 min.", "r²SCAN+rVV10 single point with band energies, 3 runs (46 atoms, 80 k-points, bands at 38 k-points, spin-polarised): 44 to 49 s each on 16 vCPUs (AMD EPYC), summing to 2.3 min.", "Together these used 3.1 vCPU-hours."]}}